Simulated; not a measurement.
{"formula": "Ba3ScIr2O9", "space_group": "P-3m1", "property": "relaxed structure and formation energy", "method": {"name": "r²SCAN", "program": "Our DFT code, and our DFT code for spin–orbit coupling, in r²SCAN's locally collinear form", "known_error": "On oxides and halides in our tests, it missed measured formation enthalpies by 0.07 eV per atom and volumes by 1% on average. Its competing phases and elements may have used any of our builds. Put on one zero, their energies agreed within 0.13 meV per atom in nine of ten, but about one magnetic run in fifty ended in another state."}, "notes": ["A learned potential took the relaxation's first steps, and DFT finished it. No distortion of lower symmetry was looked for, except any that an order of spins or orbitals brings, so the crystal may be unstable against one.", "The values with spin–orbit coupling rest on a further run, with no atom moved and the spins started along c. All the others leave it out. In our tests on six compounds, our DFT code and VASP differed by 0.01 eV per atom on average in the coupling's effect on the formation energy.", "The hull is built from a list of measured and predicted phases of these elements, in the same method. Most of those were relaxed by a learned potential and then loosely by DFT, which in a few left the potential's cell as it was.", "In our tests the cohesive energies of 22 transition metals missed by 0.4 eV per atom on average, and a compound carries its elements' errors in proportion.", "A label such as Ba1 counts that element's sites, in the structure's order.", "The formation energy is relative to bcc Ba, hcp Sc (ferromagnetic in r²SCAN, unlike the real metal; the moments lower that metal by about 40 meV per Sc atom), fcc Ir and O₂ molecules.", "Our list of phases has no other structure of this formula, so none was compared.", "Without a U, r²SCAN can turn an insulating oxide or halide with moments into a metal.", "The magnetic orders were compared without spin–orbit coupling, which is strong on Ir, and can change which is lowest.", "r²SCAN can give a metal moments that are too large, or that the real one lacks, and can choose the wrong order."], "caution": "Some of these results are doubtful; see the notes after them.", "structure": {"cell": {"a": 5.736, "c": 7.021}, "sites": [["Ba", "1a", 0, 0, 0], ["Ba", "2d", "1/3", "2/3", 0.3333], ["Sc", "1b", 0, 0, 0.5], ["Ir", "2d", "1/3", "2/3", 0.8358], ["O", "3e", 0.5, 0, 0], ["O", "6i", 0.1721, 0.8279, 0.6727]], "relaxed_in": "r²SCAN", "before_relaxation": {"source": "a calculated one from the Alexandria database", "space_group": "P-3m1", "cell": {"a": 5.801, "c": 7.102}, "sites": [["Ba", "1a", 0, 0, 0], ["Ba", "2d", "1/3", "2/3", 0.3328], ["Sc", "1b", 0, 0, 0.5], ["Ir", "2d", "1/3", "2/3", 0.8351], ["O", "3e", 0.5, 0, 0], ["O", "6i", 0.1717, 0.8283, 0.6723]]}}, "values": {"formation_energy_eV_per_atom": -2.36, "energy_above_hull_meV_per_atom": 19, "cohesive_energy_eV_per_atom": 5.69, "band_gap_eV": 0.0, "states_at_fermi_level_per_eV_per_atom": 0.22, "unenhanced_sommerfeld_coefficient_mJ_per_K2_per_mol_of_atoms": 0.52, "density_g_per_cm3": 8.18, "volume_Å3_per_atom": 13.34, "magnetic_order": "ferromagnetic", "kind_of_order_is_decided_in_this_method": true, "net_moment_μB_per_formula_unit": 3.0, "formation_energy_with_spin_orbit_eV_per_atom": -2.378, "band_gap_with_spin_orbit_eV": 0.0, "states_at_fermi_level_with_spin_orbit_per_eV_per_atom": 0.26, "dimensions_of_bonding": 3, "is_polar": false, "nearest_neighbours_Å": {"Ir–O": 1.97, "Sc–O": 2.1, "Ba–O": 2.86}, "neighbours": {"Ba1": "12 O (6 at 2.86 and 6 at 2.87 Å) [BaO₁₂ cuboctahedron]", "Ba2": "12 O at 2.87 Å [BaO₁₂ cuboctahedron]", "Sc": "6 O at 2.10 Å [ScO₆ octahedron]", "Ir": "6 O (3 at 1.97 and 3 at 2.02 Å) [IrO₆ octahedron]", "O1": "2 Ir at 2.02 Å (180° apart) and 4 Ba at 2.87 Å", "O2": "1 Ir at 1.97 Å, 1 Sc at 2.10 Å (Ir–O–Sc 180°) and 4 Ba (1 at 2.86 and 3 at 2.87 Å)"}, "shortest_distances_of_other_pairs_Å": {"Ba–Ir": 3.49, "Ba–Sc": 3.51}, "lowest_mixture_of_other_formulas": [{"formula": "Ba4ScIr3O12", "space_group": "R-3m", "share_of_atoms": 0.667, "formation_energy_eV_per_atom": -2.246, "structure_is_by_analogy": true}, {"formula": "Ba2ScIrO6", "space_group": "Fm-3m", "share_of_atoms": 0.333, "formation_energy_eV_per_atom": -2.644, "structure_is_from": "the Materials Project"}], "energy_above_that_mixture_meV_per_atom": 19}, "notes_on_the_results": {"notes": ["The states at the Fermi level are averaged over about 0.1 eV. Its bands overlap so little that this average may be what gives it most of them, so they and the Sommerfeld coefficient are only rough.", "Through its 12 O, Ba1 shares faces with 6 Ba, 2 Sc and 6 Ir, and corners with 12 Ba. Through its 12 O, Ba2 shares faces with 6 Ba, 3 Sc and 5 Ir, and corners with 12 Ba. Through its 6 O, Sc shares faces with 8 Ba, and corners with 6 Ir. Through its 6 O, Ir shares faces with 8 Ba, and corners with 3 Sc and 3 Ir (Ir–O–Ir 180°).", "The Ir ions lie on a symmetry axis and, by a rough count from the net moment, may have their d level partly filled, and no run started from a Jahn–Teller distortion that alternates from ion to ion. So r²SCAN could have missed a gap that needs such a distortion, or an order of the orbitals or charges.", "It has no gap, as the valence and conduction bands overlap, by at least 0.18 eV.", "With spin–orbit coupling it has no gap, as the valence and conduction bands, of both spins together, overlap by at least 0.19 eV. Without it there is none, as they overlap by at least 0.18 eV. The two overlaps come from different k-points, so a change in them needn't all be the coupling's.", "With spin–orbit coupling, Ir's spin density can point many ways within each atom, and r²SCAN has no unique form for that. The run with it takes the locally collinear form, which follows the spin's direction at each point. The gap and Ir's spin can depend strongly on that choice, and on the code. The projected form, which is our DFT code's default and takes only the spin along one axis, tends to give narrower gaps, and the multicollinear form wider ones. None is known to be the most accurate. We haven't tested this form's energies or densities of states against another code."]}, "run_times": {"relaxation_and_ground_state": ["The learned potential PET-MAD, first guess at the structure, which DFT may not use (15 atoms): 10 s on 4 vCPUs (Intel Xeon).", "Our DFT code, r²SCAN single point, 3 runs (15 atoms): from 12 s (144 k-points, light settings) to 17 s (4×4×4 k-mesh, spin-polarised) on 4 vCPUs (AMD EPYC), summing to 45 s.", "Our DFT code, r²SCAN single point, 12 runs (spin-polarised): from 6 s (30 atoms, 72 k-points, light settings) to 88 s (60 atoms, 144 k-points) on 16 vCPUs (AMD EPYC), summing to 5.3 min.", "Our DFT code, r²SCAN relaxation, 4 runs (spin-polarised): from 13 s (15 atoms, 243 k-points, 5 steps) to 86 s (60 atoms, 54 k-points, 6 steps) on 16 vCPUs (AMD EPYC), summing to 2.4 min.", "Our DFT code, r²SCAN single point (15 atoms, 144 k-points, spin-polarised, light settings): 2.3 min on 4 vCPUs (AMD EPYC).", "Our DFT code, r²SCAN single point with band energies, 5 runs (15 atoms, 576 k-points, spin-polarised): from 12 s (bands at 3 k-points) to 42 s (bands at 394 k-points) on 16 vCPUs (AMD EPYC), summing to 2.1 min.", "Our DFT code, r²SCAN single point with band energies (15 atoms, 100 k-points, bands at 17 k-points, with the density of states on a finer mesh, spin-polarised): 64 s on 4 vCPUs (Intel Xeon).", "Our DFT code, r²SCAN+SOC single point with band energies (15 atoms, 100 k-points, bands at 17 k-points, with a search for the band edges over many further k-points, with the density of states on a finer mesh): 14 min on 4 vCPUs (Intel Xeon).", "Together these used 3.8 vCPU-hours."]}}